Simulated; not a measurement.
{"property": "hyperfine couplings of a paramagnetic defect, as ESR and ENDOR would see them", "host": "wurtzite GaN", "formula": "GaN", "defect": "Fe on a site of Ga next to In on a site of Ga", "symbol": "Fe_Ga–In_Ga", "charge": 1, "spin_S": "2", "method": "Every coupling is calculated by DFT, and not measured, in the plane-wave PAW program VASP 6.6.1 (a patched build), with the tensors as in Szász, Hornos, Marsman and Gali (Phys. Rev. B 88, 075202). Each is under its method's name: the screened hybrid HSE06; DD-PBE0, an unscreened hybrid with a share of 1/ε∞ = 0.184 of exact exchange (with ε∞ from r²SCAN in our DFT code); the meta-GGA r²SCAN; or the GGA PBEsol. With less exact exchange a trapped carrier tends to spread further. The cell has 156 sites, on r²SCAN's lattice from our DFT code, with the Γ point alone, a cutoff of 405 eV and the PAW files Fe_pv, Ga_d_GW, In_d and N. The starting structure and the spin came from an earlier search over sites, shapes and spins, in r²SCAN and HSE06 in our DFT code. HSE06 relaxed it at that spin, aiming at forces under 0.05 eV/Å. Each method was then made self-consistent at that one structure and spin, from HSE06's orbitals. To show the one k-point's error, which is probably smaller in the hybrids, PBEsol was also run on a 2×2×2 Monkhorst–Pack mesh. The contact term includes VASP's perturbative term for the core's polarisation at Fe and N, which VASP finds with a GGA's potential in every method. It leaves out the frozen core's polarisation at Ga and In. No zero-field splitting is given, since this method can't give one for spins on heavier atoms or on separate anions. The calculation is scalar-relativistic, with no spin–orbit coupling, and so has no g shift and no orbital term. It has no vibrations either. Nuclear spins, moments and abundances are from EasySpin's table, after Stone (IAEA INDC(NDS)-0658 and 0650).", "lab_check": "For transition-metal guests' own nuclei, the method missed its check against 28 measured couplings: HSE06's median error in a coupling's size was 39%, with 8 within 30%. DD-PBE0's was 39%, r²SCAN's 51% and PBEsol's 48%. Even the 16 d³ and d⁵ ions of V to Fe, which have little orbital moment, were all too small in size in HSE06, by 30 to 57%. The 5 d⁷ and d⁸ ions of Co, Ni and Cu, whose orbital term is left out, were all too large, by 15 to 216%. For nuclei other than transition-metal guests' own, the method passed its check against 73 measured couplings of 45 centres: HSE06's median error in a coupling's size was 7%, with 65 within 30%. DD-PBE0's was 7%, r²SCAN's 10% and PBEsol's 19%. HSE06's median error in 16 measured quadrupole couplings' sizes was 8%, and 58 of 71 centres had the point group of their source's model. Signs weren't checked, and many of the measured values were read from abstracts or from others' tables. Another 8 measured centres have no finished calculation.", "known_error": "In tests in HSE06 on a few centres, the largest coupling of the atom with the most spin changed by up to 7% in a cell twice as large (5 centres, in SiC, AlN, Si₃N₄ and HfO₂), by up to 3% with a higher cutoff and finer grids (9 centres), and by under 1% when relaxed further (10). In the first two of those tests, weaker couplings changed by up to 11% and 6%. All of those were at the Γ point. For five more centres in smaller cells of InGaZnO₄, In₂O₃ and ZnO, three of them at a mean-value point, the higher cutoff and finer grids changed none by over 4%. In narrower gaps the spin reaches further, and the errors are larger: for Se⁺ in Si, in PBEsol, 512 sites on a mesh changed the nearest Si's coupling by about 20%, and a weaker one by over a factor of two. Each PAW file was tested on a few small radicals or free ions, against all-electron X2C in PySCF in the same functional, with the coupling's operator by our own code. Each isotope below has VASP's error in a for the worst test with s-like spin, and for the worst with pure p or d spin, whose a comes from polarisation alone, where there was such a test. Those errors are percentages of the all-electron HSE06 value, and a positive one lies on the side away from zero. With p or d spin, much of r²SCAN's and PBEsol's difference from HSE06 in a is this error in the core's treatment, so b and the atoms' spins compare the functionals more fairly. The field gradients weren't tested in that way. Quadrupole couplings of B, Zn, Ga, Ge and In may be somewhat off. Searching 61 defects again, with three times the random moves, found a lower state at 7 of their 183 stable charges (4%).", "definitions": "Couplings are for H = S·A·I, with the state's whole spin S, and include the sign of the isotope's magnetic moment. The isotropic part a is the contact term. The axial part b is half of the dipolar principal value of largest size, so an axial tensor has a + 2b along its axis and a − b across it. At g = 2, 28.0 MHz splits a line by 1 mT. Vzz is the electric field gradient's principal value of largest size, and η is |Vxx − Vyy|/|Vzz|. In the methods other than HSE06, b and Vzz are from the principal values whose axes lie nearest to HSE06's. An atom's spin is the net spin, in electrons, of all the space that is nearer to it than to any other atom, so a vacancy's is shared among its neighbours. The parts by angular momentum are those within its PAW sphere, which misses much of a diffuse orbital and can take in some of a neighbour's. Places are in Å from the defect's middle. They and the axes are in the Cartesian frame of the primitive cell below. A small v is a vacancy.", "notes": ["Spin lies in the d shell of Fe. Except in high-spin d⁵ and octahedral d³, the missing orbital term can change its couplings by up to a factor of three, or even their sign."], "structure_in_HSE06": {"in_words": "One Fe lies on a 4-fold site of Ga, with 4 N at 1.89 to 1.94 Å. One In lies on a 4-fold site of Ga, with 4 N at 2.09 to 2.16 Å. Those two atoms are 3.20 Å apart.", "atoms_as_element_x_y_z_spin": ["Fe 0.81 0.47 -1.30 3.79", "In -0.81 -0.47 1.30 0.00", "N 0.96 0.55 0.59 0.02", "N 2.36 -0.49 -1.88 0.07", "N 0.76 2.29 -1.89 0.07", "N -0.79 -0.46 -1.91 0.09", "N -0.80 -2.45 0.63 -0.01", "N -2.52 0.53 0.63 -0.01", "N -0.80 -0.46 3.40 -0.02"]}, "spin_on_all_atoms_by_element": {"HSE06": {"Fe": 3.79, "Ga": 0.14, "In": 0.01, "N": 0.07}, "DD-PBE0": {"Fe": 3.65, "Ga": 0.13, "In": 0.0, "N": 0.21}, "r²SCAN": {"Fe": 3.55, "Ga": 0.14, "In": 0.01, "N": 0.3}, "PBEsol": {"Fe": 3.23, "Ga": 0.16, "In": 0.01, "N": 0.6}, "PBEsol on the mesh": {"Fe": 3.2, "Ga": 0.17, "In": 0.01, "N": 0.62}}, "isotopes": {"¹¹⁵In": {"I": "9/2", "γ/2π_MHz/T": 9.386, "Q_barn": 0.77, "natural_abundance_percent": 95.71, "tests_on_radicals": {"with s-like spin": {"all_electron_a_in_HSE06_MHz": 3007, "VASP's_error_percent": {"HSE06": -3, "r²SCAN": 0, "PBEsol": 1}}, "with pure p spin": {"all_electron_a_in_HSE06_MHz": -489, "VASP's_error_percent": {"HSE06": -3, "r²SCAN": 2, "PBEsol": -2}}, "VASP's_error_in_b_in_HSE06_percent": 0}}, "⁵⁷Fe": {"I": "1/2", "γ/2π_MHz/T": 1.379, "natural_abundance_percent": 2.119, "tests_on_radicals": {"with pure d spin": {"all_electron_a_in_HSE06_MHz": -40.0, "VASP's_error_percent": {"HSE06": -3, "r²SCAN": 23, "PBEsol": 2}}}}, "⁶⁹Ga": {"I": "3/2", "γ/2π_MHz/T": 10.248, "Q_barn": 0.171, "natural_abundance_percent": 60.108, "tests_on_radicals": {"with s-like spin": {"all_electron_a_in_HSE06_MHz": 1783, "VASP's_error_percent": {"HSE06": -1, "r²SCAN": -3, "PBEsol": 0}}, "with pure p spin": {"all_electron_a_in_HSE06_MHz": -310, "VASP's_error_percent": {"HSE06": 22, "r²SCAN": 31, "PBEsol": 5}}, "VASP's_error_in_b_in_HSE06_percent": -2}}, "¹⁴N": {"I": "1", "γ/2π_MHz/T": 3.078, "Q_barn": 0.02044, "natural_abundance_percent": 99.632, "tests_on_radicals": {"with s-like spin": {"all_electron_a_in_HSE06_MHz": 127, "VASP's_error_percent": {"HSE06": 2, "r²SCAN": 13, "PBEsol": 5}}, "with pure p spin": {"all_electron_a_in_HSE06_MHz": 26.2, "VASP's_error_percent": {"HSE06": 6, "r²SCAN": 67, "PBEsol": 22}}, "VASP's_error_in_b_in_HSE06_percent": 3}}}, "about_the_shells": "No symmetry was imposed on the runs. The approximate point group has those of the crystal's operations that keep the nearby atoms within 0.07 Å (0.2 Å in a flexible network, if its bonds match), and the main spins and their couplings within 15%, in HSE06 or on a mesh if one was run. Spins and tensors are averaged over it, since the supercell and its k-point often have less symmetry than the defect. Where they split like nuclei by more than that, the group found is too low. A shell is the nuclei of one element that lie about as far from the defect's middle and whose principal values match within about 5% of the largest, by symmetry or by chance. Its values are their mean, and its place, neighbours and axis are those of one of them. Only the defect's own atoms, those with the most spin and the most strongly coupled are given, and none that lies nearly as close to the defect's image in the next cell. The values are for one frozen structure, whose spin can be gathered on fewer atoms than ESR finds. A real centre that hops or tunnels between like distortions shows their average, and one on another of the host's sites may differ.", "approximate_point_group": "Cs", "shells": [{"nucleus": "¹¹⁵In", "count": 1, "role": "the defect's own", "place_Å": "-0.81 -0.47 1.30", "from_the_nearest_atom_with_the_most_spin_Å": 3.2, "neighbours": "4 N at 2.09 to 2.16 Å", "spin_on_each_atom": {"HSE06": 0.005, "DD-PBE0": 0.004, "r²SCAN": 0.005, "PBEsol": 0.007, "PBEsol on the mesh": 0.006}, "spin_in_its_sphere_in_HSE06": {"s": 0.005, "d": -0.002}, "isotropic_a_MHz": {"HSE06": 33.2, "DD-PBE0": 26.8, "r²SCAN": 22.6, "PBEsol": 14.4, "PBEsol on the mesh": 14.7}, "axial_b_MHz": {"HSE06": -0.44, "DD-PBE0": -0.1, "r²SCAN": 0.39, "PBEsol": 1.05, "PBEsol on the mesh": 0.9}, "principal_values_in_HSE06_MHz": [34.0, 33.2, 32.3], "quadrupole_coupling_eQVzz/h_MHz": {"HSE06": 147, "DD-PBE0": 146, "r²SCAN": 133, "PBEsol": 142, "PBEsol on the mesh": 145}, "η_in_HSE06": 0.32}, {"nucleus": "⁵⁷Fe", "count": 1, "role": "the defect's own and the one with the most spin in HSE06", "place_Å": "0.81 0.47 -1.30", "neighbours": "4 N at 1.89 to 1.94 Å", "spin_on_each_atom": {"HSE06": 3.793, "DD-PBE0": 3.651, "r²SCAN": 3.553, "PBEsol": 3.233, "PBEsol on the mesh": 3.204}, "spin_in_its_sphere_in_HSE06": {"s": 0.02, "p": 0.079, "d": 3.613}, "isotropic_a_MHz": {"HSE06": -14.3, "DD-PBE0": -13.7, "r²SCAN": -10.5, "PBEsol": -11.3, "PBEsol on the mesh": -11.1}, "core's_part_of_a_in_HSE06_MHz": -31.1, "axial_b_MHz": {"HSE06": 0.81, "DD-PBE0": 1.06, "r²SCAN": 1.17, "PBEsol": 1.66, "PBEsol on the mesh": 1.76}, "principal_values_in_HSE06_MHz": [-15.3, -14.9, -12.7], "axis_of_b_in_HSE06": "0.76 0.44 -0.48"}, {"nucleus": "⁶⁹Ga", "count": 2, "place_Å": "0.77 2.29 -3.88", "from_the_nearest_atom_with_the_most_spin_Å": 3.16, "neighbours": "4 N at 1.93 to 1.99 Å", "spin_on_each_atom": {"HSE06": 0.008, "DD-PBE0": 0.008, "r²SCAN": 0.009, "PBEsol": 0.01, "PBEsol on the mesh": 0.01}, "spin_in_its_sphere_in_HSE06": {"s": 0.003, "p": 0.004}, "isotropic_a_MHz": {"HSE06": 15.0, "DD-PBE0": 13.8, "r²SCAN": 13.7, "PBEsol": 12.1, "PBEsol on the mesh": 12.4}, "axial_b_MHz": {"HSE06": 0.84, "DD-PBE0": 0.95, "r²SCAN": 1.06, "PBEsol": 1.35, "PBEsol on the mesh": 1.34}, "principal_values_in_HSE06_MHz": [16.7, 14.6, 13.8], "axis_of_b_in_HSE06": "0.09 -0.25 0.96", "quadrupole_coupling_eQVzz/h_MHz": {"HSE06": 15.5, "DD-PBE0": 15.6, "r²SCAN": 14.7, "PBEsol": 15.3, "PBEsol on the mesh": 15.6}, "η_in_HSE06": 0.16}, {"nucleus": "⁶⁹Ga", "count": 2, "place_Å": "2.38 3.22 -1.25", "from_the_nearest_atom_with_the_most_spin_Å": 3.17, "neighbours": "4 N at 1.94 to 1.98 Å", "spin_on_each_atom": {"HSE06": 0.009, "DD-PBE0": 0.01, "r²SCAN": 0.01, "PBEsol": 0.012, "PBEsol on the mesh": 0.012}, "spin_in_its_sphere_in_HSE06": {"s": 0.003, "p": 0.005, "d": 0.001}, "isotropic_a_MHz": {"HSE06": 14.7, "DD-PBE0": 14.0, "r²SCAN": 14.1, "PBEsol": 13.3, "PBEsol on the mesh": 12.9}, "axial_b_MHz": {"HSE06": 1.0, "DD-PBE0": 1.07, "r²SCAN": 1.1, "PBEsol": 1.38, "PBEsol on the mesh": 1.35}, "principal_values_in_HSE06_MHz": [16.7, 14.0, 13.3], "axis_of_b_in_HSE06": "0.79 0.55 0.25", "quadrupole_coupling_eQVzz/h_MHz": {"HSE06": 11.1, "DD-PBE0": 11.4, "r²SCAN": 10.7, "PBEsol": 11.5, "PBEsol on the mesh": 11.7}, "η_in_HSE06": 0.25}, {"nucleus": "⁶⁹Ga", "count": 2, "place_Å": "0.81 2.36 1.33", "from_the_nearest_atom_with_the_most_spin_Å": 3.24, "neighbours": "4 N at 1.93 to 1.96 Å", "spin_on_each_atom": {"HSE06": 0.014, "DD-PBE0": 0.014, "r²SCAN": 0.015, "PBEsol": 0.017, "PBEsol on the mesh": 0.017}, "spin_in_its_sphere_in_HSE06": {"s": 0.003, "p": 0.011, "d": 0.001}, "isotropic_a_MHz": {"HSE06": 12.6, "DD-PBE0": 11.6, "r²SCAN": 12.5, "PBEsol": 11.7, "PBEsol on the mesh": 12.0}, "axial_b_MHz": {"HSE06": 1.79, "DD-PBE0": 1.93, "r²SCAN": 2.03, "PBEsol": 2.35, "PBEsol on the mesh": 2.34}, "principal_values_in_HSE06_MHz": [16.2, 11.2, 10.5], "axis_of_b_in_HSE06": "-0.07 0.94 0.34", "quadrupole_coupling_eQVzz/h_MHz": {"HSE06": 11.4, "DD-PBE0": 11.5, "r²SCAN": 10.5, "PBEsol": 11.3, "PBEsol on the mesh": 11.5}, "η_in_HSE06": 0.75}, {"nucleus": "⁶⁹Ga", "count": 2, "place_Å": "-0.80 -2.35 -1.30", "from_the_nearest_atom_with_the_most_spin_Å": 3.24, "neighbours": "4 N at 1.93 to 1.99 Å", "spin_on_each_atom": {"HSE06": 0.009, "DD-PBE0": 0.009, "r²SCAN": 0.009, "PBEsol": 0.011, "PBEsol on the mesh": 0.011}, "spin_in_its_sphere_in_HSE06": {"s": 0.003, "p": 0.005, "d": 0.001}, "isotropic_a_MHz": {"HSE06": 13.0, "DD-PBE0": 12.3, "r²SCAN": 12.5, "PBEsol": 11.3, "PBEsol on the mesh": 12.5}, "axial_b_MHz": {"HSE06": 0.93, "DD-PBE0": 1.01, "r²SCAN": 1.05, "PBEsol": 1.31, "PBEsol on the mesh": 1.28}, "principal_values_in_HSE06_MHz": [14.8, 12.4, 11.7], "axis_of_b_in_HSE06": "0.13 0.96 -0.26", "quadrupole_coupling_eQVzz/h_MHz": {"HSE06": 11.5, "DD-PBE0": 11.8, "r²SCAN": 11.2, "PBEsol": 11.9, "PBEsol on the mesh": 12.1}, "η_in_HSE06": 0.66}, {"nucleus": "⁶⁹Ga", "count": 2, "place_Å": "-0.84 3.23 -1.26", "from_the_nearest_atom_with_the_most_spin_Å": 3.22, "neighbours": "4 N at 1.93 to 1.96 Å", "spin_on_each_atom": {"HSE06": 0.012, "DD-PBE0": 0.013, "r²SCAN": 0.013, "PBEsol": 0.016, "PBEsol on the mesh": 0.016}, "spin_in_its_sphere_in_HSE06": {"s": 0.003, "p": 0.007, "d": 0.003}, "isotropic_a_MHz": {"HSE06": 11.7, "DD-PBE0": 11.5, "r²SCAN": 12.0, "PBEsol": 12.6, "PBEsol on the mesh": 13.8}, "axial_b_MHz": {"HSE06": 1.41, "DD-PBE0": 1.51, "r²SCAN": 1.56, "PBEsol": 1.8, "PBEsol on the mesh": 1.79}, "principal_values_in_HSE06_MHz": [14.6, 10.8, 9.87], "axis_of_b_in_HSE06": "0.80 -0.50 -0.32", "quadrupole_coupling_eQVzz/h_MHz": {"HSE06": 9.23, "DD-PBE0": 9.4, "r²SCAN": 8.77, "PBEsol": 9.35, "PBEsol on the mesh": 9.45}, "η_in_HSE06": 0.4}, {"nucleus": "¹⁴N", "count": 1, "place_Å": "-0.79 -0.46 -1.91", "from_the_nearest_atom_with_the_most_spin_Å": 1.94, "neighbours": "1 Fe at 1.94 Å and 3 Ga at 1.98 to 1.99 Å", "spin_on_each_atom": {"HSE06": 0.09, "DD-PBE0": 0.103, "r²SCAN": 0.118, "PBEsol": 0.145, "PBEsol on the mesh": 0.141}, "spin_in_its_sphere_in_HSE06": {"s": 0.007, "p": 0.048}, "isotropic_a_MHz": {"HSE06": 5.23, "DD-PBE0": 5.05, "r²SCAN": 6.25, "PBEsol": 4.4, "PBEsol on the mesh": 4.35}, "core's_part_of_a_in_HSE06_MHz": -0.93, "axial_b_MHz": {"HSE06": -1.16, "DD-PBE0": -1.15, "r²SCAN": -1.11, "PBEsol": -1.03, "PBEsol on the mesh": -1.0}, "principal_values_in_HSE06_MHz": [7.45, 5.34, 2.9], "quadrupole_coupling_eQVzz/h_MHz": {"HSE06": 0.75, "DD-PBE0": 0.75, "r²SCAN": 0.67, "PBEsol": 0.6, "PBEsol on the mesh": 0.61}, "η_in_HSE06": 0.62}], "agreement_between_methods": {"about": "Each is against HSE06. The overlap is 1 − Σ|s − s′|/Σ(|s| + |s′|) over all atoms, and is 1 where their spins are the same. The counts and the mean are over the shells above that have a principal value of 5 MHz or more in HSE06, and the mean is of the changes' sizes, in the principal value whose axis lies nearest to that of HSE06's largest.", "DD-PBE0": {"overlap_of_the_atoms'_spins": 0.97, "shells_with_the_same_sign_of_a": "8 of 8", "same_strongest_shell": true, "mean_change_in_the_largest_principal_value_percent": 5}, "r²SCAN": {"overlap_of_the_atoms'_spins": 0.94, "shells_with_the_same_sign_of_a": "8 of 8", "same_strongest_shell": true, "mean_change_in_the_largest_principal_value_percent": 11}, "PBEsol": {"overlap_of_the_atoms'_spins": 0.87, "shells_with_the_same_sign_of_a": "8 of 8", "same_strongest_shell": true, "mean_change_in_the_largest_principal_value_percent": 15}}, "host_crystal": {"space_group": "P6_3mc", "primitive_cell_Å": ["3.1839 0.0000 0.0000", "-1.5920 2.7574 0.0000", "0.0000 0.0000 5.1846"], "supercell_matrix": [[3, -1, 1], [-2, -3, 2], [1, -2, -2]], "nearest_image_Å": 12.6}, "run_times": ["a rough start in PBEsol or PBEsol+U, an HSE06 relaxation, and the couplings in HSE06 and then in the three other methods, and in PBEsol on a mesh, in VASP (156 atoms): 10,095 s on 32 vCPUs (Intel Xeon)."]}